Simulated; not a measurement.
{"fragment": "HCN", "formula": "CHN", "face": "Ir(111)", "about": "Part of a network of reactions for the thermal atomic layer deposition of Ir on itself. The slab was cut from the crystal at rev-vdW-DF2's lattice (a = 3.859 Å), and is 11.1 Å thick, with its lowest 67% of atoms held. In rev-vdW-DF2's tests of this slab with Cl, CO and an adatom, a finer k-mesh than the energies' moved an energy of adsorption by up to 0.02 eV (1.0%), a wider cell (where the site was the same) by 0.05 eV (2.3%), and more held layers by 0.06 eV (2.9%), where the percentages are of those energies' mean size.", "method": "Plane-wave PAW DFT. rev-vdW-DF2 made the structures and vibrations, from starts that learned potentials proposed, and r²SCAN+rVV10, optB88-vdW and RPBE are single points on those structures. optB88-vdW is close kin to rev-vdW-DF2, so their agreement shows little, and RPBE has no dispersion, so it binds large fragments too weakly. A star marks what is adsorbed. Each fragment is alone in its cell on a clean face, where a film that grows is crowded and rough. Energies are electronic, with no zero-point energy unless they say so. The slab is Ir96, with its lowest 64 atoms held, in a cell of 1.03 nm² by 27.5 Å, with a dipole correction. Its k-mesh is 2×2 shifted for structures and 3×3 shifted for energies, which are extrapolated from a Gaussian smearing of 0.2 eV. Each energy had a search for lower electronic states. rev-vdW-DF2's also tested for a magnet, and the other methods have spin only where it found one. Free molecules and solids were relaxed in rev-vdW-DF2 too, in cells and meshes of their own, and each method has one cutoff for them and the slab. Atoms count as bonded within 1.22 times the sum of their covalent radii plus 0.1 Å, and hollows of different stacking aren't told apart. Wavenumbers are with the slab held still, so by the reduced mass the stretch of a bond to one of its atoms is too low, by up to about half where that atom is much the lighter.", "search": "The learned potential PET-MAD relaxed 40 starts, which were made by docking it at random sites. It then tried 16 changes to the lowest. Another learned potential relaxed 48 more starts. DFT relaxed 4 of the proposed structures.", "known_errors": ["Against 9 binding energies of H, O and small molecules on Ru, Rh and Ir, derived from measurements, the mean absolute error was 0.33 eV (29% of the mean size) in rev-vdW-DF2, 0.49 (43%) in r²SCAN+rVV10, 0.33 (29%) in optB88-vdW and 0.29 (25%) in RPBE. In rev-vdW-DF2, all of them were too strong. RPBE's error is mostly that of NH₃ and two alkanes, which it binds too weakly or not at all. In rev-vdW-DF2, 7 differences between them of over 0.2 eV (0.61 on average) were 25% off, and 100% had the right sign. So rev-vdW-DF2 missed our pass mark (0.2 eV and 25%, with differences under 50% off and 85% right in sign). Trends between faces are barely tested. No measured case had a halogen, a precursor or a large ligand, or was on Mo or a compound.", "A random 75 early fragments were searched again, about three times as hard and from another seed. In rev-vdW-DF2 that found a state over 0.1 eV lower (3% of a mean formation energy) in 6 of them, by at most 0.8 eV. The larger ones among them had had about 50 to 65 starts on PET-MAD, where later ones have 112."], "adsorption_energy_eV": {"reaction": "HCN(g) → HCN*", "rev-vdW-DF2": -1.42, "r²SCAN+rVV10": -1.67, "optB88-vdW": -1.27, "RPBE": -0.67, "range": "1.00 eV, 80% of their mean size (0.40 eV without RPBE)", "signs": "agree"}, "formation_energy_eV": {"reaction": "CH4(g) + NH3(g) → HCN* + 3 H2(g)", "rev-vdW-DF2": 1.79, "r²SCAN+rVV10": 1.92, "optB88-vdW": 1.82, "RPBE": 2.53, "range": "0.74 eV, 37% of their mean size (0.13 eV without RPBE)", "signs": "agree"}, "desorption": {"about": "Whole, by detailed balance with an ideal gas, assuming that every collision sticks with no barrier, on 15 sites a nm². It may react sooner. The adsorbate's atoms vibrate harmonically on a rigid slab, with imaginary modes and those under 50 cm⁻¹ raised to that, which understates the entropy of what is loosely bound.", "°C": [200, 300, 400], "rev-vdW-DF2_zero_point_change_on_adsorbing_eV": 0.06, "free_energy_of_adsorption_at_10_Pa_eV": {"rev-vdW-DF2": [-0.17, 0.09, 0.35], "r²SCAN+rVV10": [-0.42, -0.16, 0.1], "optB88-vdW": [-0.02, 0.23, 0.49], "RPBE": [0.58, 0.84, 1.09]}, "log10_rate_constant_per_s": {"rev-vdW-DF2": [2.4, 5.0, 6.7], "r²SCAN+rVV10": [-0.2, 2.8, 4.8], "optB88-vdW": [3.9, 6.2, 7.8], "RPBE": [10.3, 11.5, 12.3], "range": [10.5, 8.7, 7.5], "range_without_RPBE": [4.1, 3.4, 3.0]}}, "in_rev-vdW-DF2": {"bonded": "C to 2 Ir; N to 2 Ir", "bonds_to_the_slab_Å": {"C1–Ir(s)": [2.03, 2.2], "N3–Ir(s)": [2.01, 2.18]}, "own_bonds_Å": {"C1–H2": 1.1, "C1–N3": 1.34}, "bader_charge_e": -0.51, "bader_charges_e": {"C1": 0.28, "H2": 0.11, "N3": -0.89}, "work_function_eV": {"clean": 5.75, "with_it": 5.53}, "d_band_centre_of_the_bonded_atoms_when_clean_eV": -2.13, "largest_move_of_a_slab_atom_Å": 0.13, "wavenumbers_cm-1": "240 261 314 450 575 763 1099 1206 3006", "poses_and_their_eV_above_it_on_the_structures_mesh": [["C to 2 Ir; N to 2 Ir", 0.0], ["C to 1 Ir; N to 1 Ir", 0.22], ["N to 1 Ir", 0.42]], "structure_Å": "C1 0.00 0.00 1.68; H2 0.02 -0.63 2.58; N3 -0.71 1.14 1.67; Ir(s) -1.56 -0.15 0.13; Ir(s) 1.23 -0.18 0.08; Ir(s) -0.20 2.27 0.09"}, "run_times": ["a search for a fragment's poses with the learned potential PET-MAD (99 atoms): 209 s on 16 vCPUs (AMD EPYC).", "relaxations with a learned potential, and not DFT (99 atoms): 9 s on one shared H100.", "rev-vdW-DF2 relaxation of a slab, 5 runs (96 to 99 atoms): 58 to 146 s each on 16 vCPUs (AMD EPYC).", "rev-vdW-DF2 single point on a slab, with a search for lower electronic states, 3 runs (96 to 99 atoms): 30 to 457 s each on 16 vCPUs (AMD EPYC).", "r²SCAN+rVV10 single point on a slab, with a search for lower electronic states, 2 runs (96 to 99 atoms): 204 to 206 s each on 16 vCPUs (AMD EPYC).", "optB88-vdW single point on a slab, with a search for lower electronic states, 2 runs (96 to 99 atoms): 52 to 64 s each on 16 vCPUs (AMD EPYC).", "RPBE single point on a slab, with a search for lower electronic states, 2 runs (96 to 99 atoms): 39 to 47 s each on 16 vCPUs (AMD EPYC).", "rev-vdW-DF2 force constants of an adsorbate by finite differences in the DFT code (99 atoms): 503 s on 16 vCPUs (AMD EPYC)."]}